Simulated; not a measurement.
{"formula": "NpZr3N6", "space_group": "R-3", "property": "effective masses", "method": {"name": "r²SCAN without spin–orbit coupling or phonons, as the bare bands' conductivity masses, averaged over each edge's carriers at 300 K", "program": "The DFT code and BoltzTraP2 26.3.1"}, "notes": ["A carrier's mass is the harmonic mean over directions.", "The distance to the next band is the least at one k-point, among the states within 0.1 eV of the edge.", "A density-of-states mass is that of one band with both spins which would hold as many carriers.", "The moments are held in their order, which a real crystal may have lost at 300 K. Another order, even of nearly the same energy, can halve or double a heavy mass.", "Values are capped at 50 mₑ. A heavier mass is only rough, and the interpolation's noise can make it far too light.", "In reality an actinide's 5f bands are much changed by spin–orbit coupling and by correlation, which are left out, so the figures for any edge that is made of them are only a rough guide.", "The remaining notes are on the crystal's structure and ground state.", "A partly filled 5f shell has several states in r²SCAN, and a calculation can end in one that is up to 0.1 eV per atom above the lowest, with another gap and another ranking of the magnetic orders.", "The ground state's moments on neptunium are the spins alone, without the orbital moments that spin–orbit coupling brings. The real moments on neptunium, and their order, may be quite different, or they may vanish.", "r²SCAN puts the filled 5f levels of neptunium too high and the empty ones too low, so the real gap may be much wider than r²SCAN's.", "With spin–orbit coupling a gap in r²SCAN is usually too narrow, so it needn't be nearer the real one than the gap without.", "r²SCAN can choose the wrong magnetic order, or give one to a crystal that really has none."], "caution": "Some of these results are doubtful; see the notes after them.", "structure": {"cell": {"a": 9.233, "c": 10.906}, "sites": [["Np", "3a", 0, 0, 0], ["Np", "3b", 0, 0, 0.5], ["Zr", "18f", 0.0372, 0.2649, 0.2126], ["N", "18f", 0.028, 0.2145, 0.4029], ["N", "18f", 0.0285, 0.1875, 0.8737]], "relaxed_in": "r²SCAN", "starting_structure": "a calculated one from the Alexandria database"}, "values": {"electron_mass_mₑ": 0.97, "electron_masses_by_direction_mₑ": {"in the ab plane": 1.4, "along c": 0.58}, "electron_density_of_states_mass_mₑ": 0.66, "effective_density_of_conduction_states_at_300_K_per_cm3": 1.4e+19, "conduction_bottom_at": "Γ", "distance_to_the_next_conduction_band_of_its_spin_eV": 0.38, "distance_to_the_conduction_bottom_of_the_other_spin_eV": 0.27, "hole_mass_mₑ": 32, "hole_masses_by_direction_mₑ": {"in the ab plane": "over 50", "along c": 17}, "hole_density_of_states_mass_mₑ": 11, "effective_density_of_valence_states_at_300_K_per_cm3": 9.1e+20, "valence_top_at": "Γ", "distance_to_the_next_valence_band_of_its_spin_eV": 0.26, "distance_to_the_valence_top_of_the_other_spin_eV": 0.1}, "ground_state": {"method": "r²SCAN", "program": "dft", "energy_above_hull_meV_per_atom": 0, "magnetic_order": "ferrimagnetic", "kind_of_order_is_decided_in_this_method": false}, "notes_on_the_results": {"notes": ["Holes, whose edge lies at Γ: 55 mₑ in the ab plane and 17.4 along c, with a harmonic mean of 31.9. Their density-of-states mass, that of one band with both spins which would hold as many carriers as all their valleys do, is 11.0 mₑ. At the edge's own wavevector, the next band of its spin lies 0.26 eV lower. Among the states within 0.1 eV of the edge, that vertical distance is no smaller. The other spin's edge lies about 0.10 eV lower.", "HSE06 puts a band edge in another valley, so the masses may differ from these.", "The remaining notes are on the crystal's structure and ground state.", "The magnetic order is undecided, since the lowest states are too close to rank with confidence."], "on_the_method": {"known_error": "We have no test on magnets or on bands as narrow as its holes', whose masses depend strongly on the functional, and whose real carriers often hop as small polarons."}}, "run_times": {"this_property": ["r²SCAN single point with band energies, 5 runs (20 atoms, 128 k-points, spin-polarised): from 33 s (bands at 35 k-points) to 2.8 min (bands at 320 k-points) on 16 vCPUs (Intel Xeon), summing to 8.0 min.", "BoltzTraP2, band interpolation and Boltzmann transport (20 atoms, 13 bands, 301 irreducible k-points): 9 s on 4 vCPUs (AMD EPYC).", "Together these used 2.1 vCPU-hours."]}}